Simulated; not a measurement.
{"formula": "Ca2LuBiO6", "space_group": "P2_1/c", "property": "orbital make-up of the electronic states", "method": {"name": "r²SCAN, with Löwdin's projections of the states", "program": "our DFT code", "known_error": "In our tests on 61 crystals, our DFT code and VASP agreed within 0.05 eV on a centre and 1 point on a share nine times in ten, but another choice of orbitals often changes a share by 10 to 60% of itself, and typically moves a centre by 0.1 eV, or by 0.3 for an early metal's d and 0.7 for a metal's p."}, "notes": ["Our DFT code projects the states on free atoms' orbitals, made orthogonal by Löwdin's method, and our own script averages over energy, so counts and shares are approximate.", "A shell's centre is the mean energy of the middle 80% of its filled states, over all its element's atoms, and its marks are the means around their 10% and 90% points. Its count includes its share of the bonds, so a formally empty shell has one too.", "What a shell has below the lowest energy that is counted, as in the 2s bands of N, O and F, is left out, so its count can be short.", "Energies are from the valence-band top, and states are counted down to −12 eV, or −17 for Bi 6s. A shell may have gaps between its marks, so its centre is a mean and needn't be a level. Weight in a distant band can pull a mark far out, and the centre too.", "The shares of the highest filled and the lowest empty state are means over any states that are degenerate with them. Those within 0.3 eV can differ, since a flatter band nearby can outweigh that state.", "The rest of the states lies in shells that aren't named, such as most elements' outer s, or in no orbital, as between the atoms. Most metals' empty p shells aren't projected on, so their neighbours' counts and shares take in part of that weight.", "The empty d shell of Ca is projected on for the shares, and not for the counts.", "The d shells of Ca and Lu are wide enough to take in part of the neighbours' states, so their weight in the filled states can be too high.", "r²SCAN puts Lu's filled 4f levels too high, so their centre is too shallow, and their share of the highest filled states can be too high.", "These states are calculated without spin–orbit coupling, which would split Bi 6p and Lu 4f.", "The remaining notes are on the crystal's structure and ground state.", "The gap in r²SCAN is typically 20 to 30% too narrow, by our tests.", "With spin–orbit coupling a gap in r²SCAN is usually too narrow, so it needn't be nearer the real one than the gap without."], "structure": {"cell": {"a": 5.646, "b": 5.868, "c": 9.903, "beta": 124.72}, "sites": [["Ca", "4e", 0.2654, 0.0557, 0.7494], ["Lu", "2a", 0, 0, 0], ["Bi", "2d", 0.5, 0, 0.5], ["O", "4e", 0.138, 0.052, 0.2565], ["O", "4e", 0.2605, 0.6926, 0.0607], ["O", "4e", 0.3774, 0.2031, 0.0645]], "relaxed_in": "r²SCAN", "starting_structure": "a calculated one from the Open Quantum Materials Database"}, "values": {"filled_shells": {"Lu 5d": {"electrons_per_atom": 1.3, "centre_eV": -2.28, "lower_mark_eV": -3.9, "upper_mark_eV": -1.1}, "Lu 4f": {"electrons_per_atom": 14.0, "centre_eV": -1.32, "lower_mark_eV": -1.7, "upper_mark_eV": -0.6}, "Bi 6s": {"electrons_per_atom": 1.0, "centre_eV": -8.33, "lower_mark_eV": -8.4, "upper_mark_eV": -8.2}, "Bi 6p": {"electrons_per_atom": 1.1, "centre_eV": -3.77, "lower_mark_eV": -4.1, "upper_mark_eV": -2.8}, "O 2p": {"electrons_per_atom": 5.1, "centre_eV": -1.6, "lower_mark_eV": -3.7, "upper_mark_eV": -0.4}}, "shares_within_0.3_eV_of_the_valence_band_top_percent": {"O 2p": 76, "Lu 4f": 20, "Ca 3d": 1, "the rest": 2}, "shares_within_0.3_eV_of_the_conduction_band_bottom_percent": {"O 2p": 45, "Bi 6s": 31, "Lu 5d": 11, "Ca 3d": 3, "the rest": 11}, "shares_of_the_highest_filled_state_percent": {"O 2p": 78, "Lu 4f": 18, "Ca 3d": 2, "the rest": 2}, "shares_of_the_lowest_empty_state_percent": {"O 2p": 40, "Bi 6s": 32, "Lu 5d": 16, "Ca 3d": 4, "the rest": 8}}, "ground_state": {"method": "r²SCAN", "program": "our DFT code", "energy_above_hull_meV_per_atom": 0, "magnetic_order": "none"}, "run_times": {"this_property": ["Our DFT code, r²SCAN single point with density of states, 2 runs (20 atoms, 75 k-points, 700-point k-mesh for the density of states): 53 to 79 s each on 16 vCPUs (Intel Xeon).", "Of these, the runs added for the analysis of the shells (methods run: r²SCAN) used 14 vCPU-minutes.", "Of these, the runs added for the analysis of the band edges (methods run: r²SCAN) used 21 vCPU-minutes.", "A calculation may also rest on runs that weren't added for it."]}}